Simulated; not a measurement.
{"property": "hyperfine couplings of a paramagnetic defect, as ESR and ENDOR would see them", "host": "β-Si₃N₄", "formula": "Si3N4", "defect": "an interstitial Si", "symbol": "Si_i", "charge": -3, "spin_S": "1/2", "method": "Every coupling is calculated by DFT, and not measured, in the plane-wave PAW program VASP 6.6.1 (a patched build), with the tensors as in Szász, Hornos, Marsman and Gali (Phys. Rev. B 88, 075202). Each is under its method's name: the screened hybrid HSE06; DD-PBE0, an unscreened hybrid with a share of 1/ε∞ = 0.248 of exact exchange (with ε∞ from r²SCAN in our DFT code); the meta-GGA r²SCAN; or the GGA PBEsol. With less exact exchange a trapped carrier tends to spread further. The cell has 168 sites, on r²SCAN's lattice from our DFT code, with the Γ point alone, a cutoff of 400 eV and the PAW files N and Si_GW. The starting structure and the spin came from an earlier search over sites, shapes and spins, in r²SCAN and HSE06 in our DFT code. HSE06 relaxed it at that spin, aiming at forces under 0.05 eV/Å. Each method was then made self-consistent at that one structure and spin, from HSE06's orbitals. The contact term includes VASP's perturbative term for the core's polarisation at N, which VASP finds with a GGA's potential in every method. It leaves out the frozen core's polarisation at Si. The calculation is scalar-relativistic, with no spin–orbit coupling, and so has no g shift and no orbital term. It has no vibrations either. Nuclear spins, moments and abundances are from EasySpin's table, after Stone (IAEA INDC(NDS)-0658 and 0650).", "lab_check": "For nuclei other than transition-metal guests' own, the method passed its check against 73 measured couplings of 45 centres: HSE06's median error in a coupling's size was 7%, with 65 within 30%. DD-PBE0's was 7%, r²SCAN's 10% and PBEsol's 19%. HSE06's median error in 16 measured quadrupole couplings' sizes was 8%, and 58 of 71 centres had the point group of their source's model. Signs weren't checked, and many of the measured values were read from abstracts or from others' tables. Another 8 measured centres have no finished calculation.", "known_error": "In tests in HSE06 on a few centres, the largest coupling of the atom with the most spin changed by up to 7% in a cell twice as large (5 centres, in SiC, AlN, Si₃N₄ and HfO₂), by up to 3% with a higher cutoff and finer grids (9 centres), and by under 1% when relaxed further (10). In the first two of those tests, weaker couplings changed by up to 11% and 6%. All of those were at the Γ point. For five more centres in smaller cells of InGaZnO₄, In₂O₃ and ZnO, three of them at a mean-value point, the higher cutoff and finer grids changed none by over 4%. In narrower gaps the spin reaches further, and the errors are larger: for Se⁺ in Si, in PBEsol, 512 sites on a mesh changed the nearest Si's coupling by about 20%, and a weaker one by over a factor of two. Each PAW file was tested on a few small radicals or free ions, against all-electron X2C in PySCF in the same functional, with the coupling's operator by our own code. Each isotope below has VASP's error in a for the worst test with s-like spin, and for the worst with pure p or d spin, whose a comes from polarisation alone, where there was such a test. Those errors are percentages of the all-electron HSE06 value, and a positive one lies on the side away from zero. With p or d spin, much of r²SCAN's and PBEsol's difference from HSE06 in a is this error in the core's treatment, so b and the atoms' spins compare the functionals more fairly. The field gradients weren't tested in that way. Quadrupole couplings of B, Zn, Ga, Ge and In may be somewhat off. Searching 47 defects again, with three times the random moves, found a state that was over 0.1 eV lower at 5 of their 154 stable charges (3%), all in oxides.", "definitions": "Couplings are for H = S·A·I, with the state's whole spin S, and include the sign of the isotope's magnetic moment. The isotropic part a is the contact term. The axial part b is half of the dipolar principal value of largest size, so an axial tensor has a + 2b along its axis and a − b across it. At g = 2, 28.0 MHz splits a line by 1 mT. Vzz is the electric field gradient's principal value of largest size, and η is |Vxx − Vyy|/|Vzz|. In the methods other than HSE06, b and Vzz are from the principal values whose axes lie nearest to HSE06's. An atom's spin is the net spin, in electrons, of all the space that is nearer to it than to any other atom, so a vacancy's is shared among its neighbours. The parts by angular momentum are those within its PAW sphere, which misses much of a diffuse orbital and can take in some of a neighbour's. Places are in Å from the defect's middle. They and the axes are in the Cartesian frame of the primitive cell below. A small v is a vacancy.", "notes": ["A list of an atom's neighbours stops at twelve, so more can lie within its range of lengths."], "structure_in_HSE06": {"in_words": "One Si lies between the sites, with 3 Si at 2.34 Å and 9 N at 2.73 to 3.01 Å.", "atoms_as_element_x_y_z_spin": ["Si 0.00 0.00 0.00 0.66", "Si 2.13 -0.99 0.00 -0.01", "Si -0.21 2.33 0.00 -0.01", "Si -1.92 -1.35 0.00 -0.01"]}, "spin_on_all_atoms_by_element": {"HSE06": {"N": 0.29, "Si": 0.71}, "DD-PBE0": {"N": 0.29, "Si": 0.71}, "r²SCAN": {"N": 0.3, "Si": 0.7}, "PBEsol": {"N": 0.32, "Si": 0.69}}, "isotopes": {"²⁹Si": {"I": "1/2", "γ/2π_MHz/T": -8.465, "natural_abundance_percent": 4.6832, "tests_on_radicals": {"with s-like spin": {"all_electron_a_in_HSE06_MHz": -416, "VASP's_error_percent": {"HSE06": 1, "r²SCAN": -5, "PBEsol": 2}}, "with pure p spin": {"all_electron_a_in_HSE06_MHz": -145, "VASP's_error_percent": {"HSE06": 3, "r²SCAN": -15, "PBEsol": 8}}, "VASP's_error_in_b_in_HSE06_percent": -1}}, "¹⁴N": {"I": "1", "γ/2π_MHz/T": 3.078, "Q_barn": 0.02044, "natural_abundance_percent": 99.632, "tests_on_radicals": {"with s-like spin": {"all_electron_a_in_HSE06_MHz": 127, "VASP's_error_percent": {"HSE06": 2, "r²SCAN": 13, "PBEsol": 5}}, "with pure p spin": {"all_electron_a_in_HSE06_MHz": 26.2, "VASP's_error_percent": {"HSE06": 6, "r²SCAN": 67, "PBEsol": 22}}, "VASP's_error_in_b_in_HSE06_percent": 3}}}, "about_the_shells": "No symmetry was imposed on the runs. The approximate point group has those of the crystal's operations that keep the nearby atoms within 0.07 Å (0.2 Å in a flexible network, if its bonds match), and the main spins and their couplings within 15%, in HSE06 or on a mesh if one was run. Spins and tensors are averaged over it, since the supercell and its k-point often have less symmetry than the defect. Where they split like nuclei by more than that, the group found is too low. A shell is the nuclei of one element that lie about as far from the defect's middle and whose principal values match within about 5% of the largest, by symmetry or by chance. Its values are their mean, and its place, neighbours and axis are those of one of them. Only the defect's own atoms, those with the most spin and the most strongly coupled are given, and none that lies nearly as close to the defect's image in the next cell. The values are for one frozen structure, whose spin can be gathered on fewer atoms than ESR finds. A real centre that hops or tunnels between like distortions shows their average, and one on another of the host's sites may differ.", "approximate_point_group": "C3h", "shells": [{"nucleus": "²⁹Si", "count": 1, "role": "the defect's own and the one with the most spin in HSE06", "place_Å": "0.00 0.00 0.00", "neighbours": "3 Si at 2.34 Å", "spin_on_each_atom": {"HSE06": 0.66, "DD-PBE0": 0.659, "r²SCAN": 0.665, "PBEsol": 0.607}, "spin_in_its_sphere_in_HSE06": {"s": 0.01, "p": 0.229, "d": -0.002}, "isotropic_a_MHz": {"HSE06": -44.4, "DD-PBE0": -41.8, "r²SCAN": -72.2}, "axial_b_MHz": {"HSE06": -71.0, "DD-PBE0": -71.1, "r²SCAN": -72.4, "PBEsol": -67.0}, "principal_values_in_HSE06_MHz": [-186, 26.6, 26.6], "axis_of_b_in_HSE06": "0.00 0.00 1.00"}, {"nucleus": "²⁹Si", "count": 3, "place_Å": "2.13 -0.99 0.00", "from_the_nearest_atom_with_the_most_spin_Å": 2.34, "neighbours": "4 N at 1.81 to 1.94 Å and 1 Si at 2.34 Å", "spin_on_each_atom": {"HSE06": -0.005, "DD-PBE0": -0.005, "r²SCAN": -0.007, "PBEsol": 0.0}, "spin_in_its_sphere_in_HSE06": {"s": -0.003, "p": -0.007}, "isotropic_a_MHz": {"HSE06": 30.9, "DD-PBE0": 30.9, "r²SCAN": 29.2, "PBEsol": 25.9}, "axial_b_MHz": {"HSE06": 1.65, "DD-PBE0": 1.64, "r²SCAN": 1.7, "PBEsol": 1.07}, "principal_values_in_HSE06_MHz": [34.2, 29.3, 29.3], "axis_of_b_in_HSE06": "0.76 -0.65 0.00"}, {"nucleus": "¹⁴N", "count": 6, "place_Å": "-1.42 -2.17 -1.53", "from_the_nearest_atom_with_the_most_spin_Å": 3.01, "neighbours": "3 Si at 1.70 to 1.81 Å", "spin_on_each_atom": {"HSE06": 0.034, "DD-PBE0": 0.034, "r²SCAN": 0.035, "PBEsol": 0.036}, "spin_in_its_sphere_in_HSE06": {"s": 0.002, "p": 0.018}, "isotropic_a_MHz": {"HSE06": 4.09, "DD-PBE0": 4.08, "r²SCAN": 4.59, "PBEsol": 3.79}, "core's_part_of_a_in_HSE06_MHz": -1.38, "axial_b_MHz": {"HSE06": 1.61, "DD-PBE0": 1.61, "r²SCAN": 1.78, "PBEsol": 1.65}, "principal_values_in_HSE06_MHz": [7.31, 2.57, 2.4], "axis_of_b_in_HSE06": "0.53 0.84 0.16", "quadrupole_coupling_eQVzz/h_MHz": {"HSE06": -2.39, "DD-PBE0": -2.4, "r²SCAN": -2.35, "PBEsol": -2.19}, "η_in_HSE06": 0.15}, {"nucleus": "¹⁴N", "count": 3, "place_Å": "-2.71 0.29 0.01", "from_the_nearest_atom_with_the_most_spin_Å": 2.73, "neighbours": "3 Si at 1.73 to 1.82 Å", "spin_on_each_atom": {"HSE06": 0.006, "DD-PBE0": 0.006, "r²SCAN": 0.006, "PBEsol": 0.007}, "spin_in_its_sphere_in_HSE06": {"p": 0.001}, "isotropic_a_MHz": {"HSE06": -0.31, "DD-PBE0": -0.29, "r²SCAN": -0.28, "PBEsol": -0.41}, "core's_part_of_a_in_HSE06_MHz": -0.11, "axial_b_MHz": {"HSE06": 0.26, "DD-PBE0": 0.26, "r²SCAN": 0.25, "PBEsol": 0.27}, "principal_values_in_HSE06_MHz": [-0.81, -0.34, 0.22], "quadrupole_coupling_eQVzz/h_MHz": {"HSE06": -2.44, "DD-PBE0": -2.45, "r²SCAN": -2.43, "PBEsol": -2.22}, "η_in_HSE06": 0.24}, {"nucleus": "¹⁴N", "count": 6, "place_Å": "1.04 -2.19 -2.89", "from_the_nearest_atom_with_the_most_spin_Å": 3.77, "neighbours": "3 Si at 1.74 to 1.76 Å", "spin_on_each_atom": {"HSE06": 0.009, "DD-PBE0": 0.009, "r²SCAN": 0.009, "PBEsol": 0.009}, "spin_in_its_sphere_in_HSE06": {"p": 0.002}, "isotropic_a_MHz": {"HSE06": 0.05, "DD-PBE0": 0.05, "r²SCAN": 0.13, "PBEsol": 0.06}, "core's_part_of_a_in_HSE06_MHz": -0.17, "axial_b_MHz": {"HSE06": 0.25, "DD-PBE0": 0.25, "r²SCAN": 0.3, "PBEsol": 0.24}, "principal_values_in_HSE06_MHz": [0.55, -0.22, -0.18], "axis_of_b_in_HSE06": "-0.53 0.76 0.39", "quadrupole_coupling_eQVzz/h_MHz": {"HSE06": -2.45, "DD-PBE0": -2.46, "r²SCAN": -2.39, "PBEsol": -2.29}, "η_in_HSE06": 0.07}], "agreement_between_methods": {"about": "Each is against HSE06. The overlap is 1 − Σ|s − s′|/Σ(|s| + |s′|) over all atoms, and is 1 where their spins are the same. The counts and the mean are over the shells above that have a principal value of 5 MHz or more in HSE06, and the mean is of the changes' sizes, in the principal value whose axis lies nearest to that of HSE06's largest. DD-PBE0 has nearly HSE06's share of exact exchange in this host, so their agreement is little test.", "DD-PBE0": {"overlap_of_the_atoms'_spins": 1.0, "shells_with_the_same_sign_of_a": "3 of 3", "same_strongest_shell": true, "mean_change_in_the_largest_principal_value_percent": 0}, "r²SCAN": {"overlap_of_the_atoms'_spins": 0.98, "shells_with_the_same_sign_of_a": "3 of 3", "same_strongest_shell": true, "mean_change_in_the_largest_principal_value_percent": 11}, "PBEsol": {"overlap_of_the_atoms'_spins": 0.95, "shells_with_the_same_sign_of_a": "3 of 3", "same_strongest_shell": true, "mean_change_in_the_largest_principal_value_percent": 8}}, "host_crystal": {"space_group": "P6_3/m", "primitive_cell_Å": ["0.0000 0.0000 -2.9061", "3.8027 -6.5865 0.0000", "-7.6055 0.0000 0.0000"], "supercell_matrix": [[0, 2, 1], [0, 1, -1], [-4, -1, 0]], "nearest_image_Å": 13.2}, "run_times": ["a rough start in PBEsol or PBEsol+U, an HSE06 relaxation, and the couplings in HSE06 and then in the three other methods, in VASP (169 atoms): 2,845 s on 16 vCPUs (AMD EPYC)."]}